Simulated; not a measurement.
{"series": "Molecular crystals with Si bonded to H, O, and no metal", "what_changes": "the molecule", "about": "These values are gathered from the members' own records, and the series may have further members that aren't given here. A pair of members is compared in the methods that have both. The methods disagree on it if two put it in opposite orders, each by more than any stated margin, and it's otherwise too close to tell if one is within that margin. Signs are counted likewise. A percentage is null where the mean size is within the margin. Agreement between methods doesn't show that they're right.", "quantities": [{"quantity": "the static energy of sublimation, in kJ/mol", "methods_and_checks": ["Plane-wave PAW DFT in VASP 6.6.1, at 520 eV, without spin–orbit coupling. rev-vdW-DF2 relaxed the crystal, with its cell and in its starting symmetry unless a mode at Γ proved clearly unstable, and the free molecule. r²SCAN-D4, r²SCAN+rVV10 and, in all but the dearest crystals, PBE0-D4 are single points on those structures. The compound is taken to stay this crystal and to evaporate whole: melting, other crystal forms, the loss of a ligand and decomposition weren't calculated, so a value doesn't show that it can be sublimed. In a check against measurements, rev-vdW-DF2 met our marks for enthalpies and temperatures, but missed our mark for changes between like compounds. They're mostly halides, carbonyls, cyclopentadienyls and β-diketonates, with no amide or alkoxide. Some vibrations, single points and gases' shapes were redone after its first scores. On 69 measured crystals the enthalpy's mean error was 13% in rev-vdW-DF2, 13% in r²SCAN-D4, 19% in r²SCAN+rVV10 and 11% in PBE0-D4, with biases of +8%, +3%, +17% and +3%. Part of that is the measurements', as two of one compound differ by 13% on average, in the 39 that have several. In rev-vdW-DF2 the change between 92 like pairs was off by 14 kJ/mol (81% of its mean size), with the right sign in 40 of the 53 changes of 10 kJ/mol or more. On 29, the kelvins at which a measured pressure is reached were off by 8%, 12%, 8% and 12%, in that order of methods, and the pressures by a mean 1.0, 1.6, 1.0 and 1.7 powers of ten. For the 16 metal-organics, hypothetical packings included, log10 of the calculated pressure over the measured one averaged +1.2, +1.9, +0.1 and +2.4, and 9 M(acac)3's entropies of sublimation were 12 to 20% too high, which r²SCAN+rVV10's high enthalpies offset. Hypothetical packings were off by 24% in 25 enthalpies and 15% in 6 temperatures, in rev-vdW-DF2. The worst temperature, ZrBr4's, was off by -44%."], "members": [{"member": "Si2H6O ([SiH3]O[SiH3]) in P2_12_12_1, COD 2107417", "rev-vdW-DF2": 46.6, "r²SCAN-D4": 42.2, "r²SCAN+rVV10": 45.1, "PBE0-D4": 47.5}, {"member": "C3H9NOSi (CC(C)=NO[SiH3]) in P2_1/c, COD 7028142", "rev-vdW-DF2": 66.4, "r²SCAN-D4": 60.6, "r²SCAN+rVV10": 67.4, "PBE0-D4": 60.6}, {"member": "Si8H8O12 (O1[SiH]2O[SiH]3O[SiH]4O[SiH]1O[SiH]1O[SiH](O2)O[SiH](O3)O[SiH](O4)O1) in R-3, COD 1546331", "rev-vdW-DF2": 116.9, "r²SCAN-D4": 122.7, "r²SCAN+rVV10": 124.1, "PBE0-D4": 145.8}, {"member": "Si12H12O18 (O1[SiH]2O[SiH]3O[SiH]4O[SiH]1O[SiH]1O[SiH](O2)O[SiH]2O[SiH]5O[SiH](O[SiH](O2)O3)O[SiH](O[SiH](O5)O1)O4) in Pbca, COD 2101278", "rev-vdW-DF2": 138.4, "r²SCAN-D4": 145.2, "r²SCAN+rVV10": 147.6, "PBE0-D4": 171.4}], "agreement": {"margin": 2.0, "all methods": {"on_each_member's_sign": {"agree": 4, "disagree": 0}, "on_each_pair's_order": {"agree": 6, "disagree": 0}}, "r²SCAN-D4 against rev-vdW-DF2": {"on_each_member's_sign": {"agree": 4, "disagree": 0}, "on_each_pair's_order": {"agree": 6, "disagree": 0}, "mean_difference": 0.6, "mean_absolute_difference_as_percent_of_the_mean_size": 6.2, "mean_absolute_difference_in_changes_between_members_as_percent_of_their_mean_size": 14.7}, "r²SCAN+rVV10 against rev-vdW-DF2": {"on_each_member's_sign": {"agree": 4, "disagree": 0}, "on_each_pair's_order": {"agree": 6, "disagree": 0}, "mean_difference": 3.97, "mean_absolute_difference_as_percent_of_the_mean_size": 5.1, "mean_absolute_difference_in_changes_between_members_as_percent_of_their_mean_size": 11.8}, "PBE0-D4 against rev-vdW-DF2": {"on_each_member's_sign": {"agree": 4, "disagree": 0}, "on_each_pair's_order": {"agree": 6, "disagree": 0}, "mean_difference": 14.2, "mean_absolute_difference_as_percent_of_the_mean_size": 18.6, "mean_absolute_difference_in_changes_between_members_as_percent_of_their_mean_size": 44.3}}}, {"quantity": "the temperature at which the crystal's vapour pressure is 133 Pa, in K", "methods_and_checks": ["Plane-wave PAW DFT in VASP 6.6.1, at 520 eV, without spin–orbit coupling. rev-vdW-DF2 relaxed the crystal, with its cell and in its starting symmetry unless a mode at Γ proved clearly unstable, and the free molecule. r²SCAN-D4, r²SCAN+rVV10 and, in all but the dearest crystals, PBE0-D4 are single points on those structures. The compound is taken to stay this crystal and to evaporate whole: melting, other crystal forms, the loss of a ligand and decomposition weren't calculated, so a value doesn't show that it can be sublimed. Every method shares rev-vdW-DF2's harmonic vibrations. The crystal has no thermal expansion or disorder, which overstates the entropy of sublimation and the pressure. The gas is ideal, with one conformer and any mirror image. Above its melting point the real pressure is the liquid's, which is lower. In a check against measurements, rev-vdW-DF2 met our marks for enthalpies and temperatures, but missed our mark for changes between like compounds. They're mostly halides, carbonyls, cyclopentadienyls and β-diketonates, with no amide or alkoxide. Some vibrations, single points and gases' shapes were redone after its first scores. On 69 measured crystals the enthalpy's mean error was 13% in rev-vdW-DF2, 13% in r²SCAN-D4, 19% in r²SCAN+rVV10 and 11% in PBE0-D4, with biases of +8%, +3%, +17% and +3%. Part of that is the measurements', as two of one compound differ by 13% on average, in the 39 that have several. In rev-vdW-DF2 the change between 92 like pairs was off by 14 kJ/mol (81% of its mean size), with the right sign in 40 of the 53 changes of 10 kJ/mol or more. On 29, the kelvins at which a measured pressure is reached were off by 8%, 12%, 8% and 12%, in that order of methods, and the pressures by a mean 1.0, 1.6, 1.0 and 1.7 powers of ten. For the 16 metal-organics, hypothetical packings included, log10 of the calculated pressure over the measured one averaged +1.2, +1.9, +0.1 and +2.4, and 9 M(acac)3's entropies of sublimation were 12 to 20% too high, which r²SCAN+rVV10's high enthalpies offset. Hypothetical packings were off by 24% in 25 enthalpies and 15% in 6 temperatures, in rev-vdW-DF2. The worst temperature, ZrBr4's, was off by -44%."], "members": [{"member": "Si2H6O ([SiH3]O[SiH3]) in P2_12_12_1, COD 2107417", "rev-vdW-DF2": 180.0, "r²SCAN-D4": 162.0, "r²SCAN+rVV10": 174.0, "PBE0-D4": 184.0}, {"member": "C3H9NOSi (CC(C)=NO[SiH3]) in P2_1/c, COD 7028142", "rev-vdW-DF2": 237.0, "r²SCAN-D4": 215.0, "r²SCAN+rVV10": 240.0, "PBE0-D4": 214.0}, {"member": "Si8H8O12 (O1[SiH]2O[SiH]3O[SiH]4O[SiH]1O[SiH]1O[SiH](O2)O[SiH](O3)O[SiH](O4)O1) in R-3, COD 1546331", "rev-vdW-DF2": 439.0, "r²SCAN-D4": 463.0, "r²SCAN+rVV10": 468.0, "PBE0-D4": 557.0}], "agreement": {"margin": 5.0, "all methods": {"on_each_member's_sign": {"agree": 3, "disagree": 0}, "on_each_pair's_order": {"agree": 3, "disagree": 0}}, "r²SCAN-D4 against rev-vdW-DF2": {"on_each_member's_sign": {"agree": 3, "disagree": 0}, "on_each_pair's_order": {"agree": 3, "disagree": 0}, "mean_difference": -5.33, "mean_absolute_difference_as_percent_of_the_mean_size": 7.5, "mean_absolute_difference_in_changes_between_members_as_percent_of_their_mean_size": 17.8}, "r²SCAN+rVV10 against rev-vdW-DF2": {"on_each_member's_sign": {"agree": 3, "disagree": 0}, "on_each_pair's_order": {"agree": 3, "disagree": 0}, "mean_difference": 8.67, "mean_absolute_difference_as_percent_of_the_mean_size": 4.4, "mean_absolute_difference_in_changes_between_members_as_percent_of_their_mean_size": 13.5}, "PBE0-D4 against rev-vdW-DF2": {"on_each_member's_sign": {"agree": 3, "disagree": 0}, "on_each_pair's_order": {"agree": 3, "disagree": 0}, "mean_difference": 33.0, "mean_absolute_difference_as_percent_of_the_mean_size": 16.9, "mean_absolute_difference_in_changes_between_members_as_percent_of_their_mean_size": 54.4}}}]}